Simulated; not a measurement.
{"formula": "Mg5TiPt6", "space_group": "Immm", "property": "Bader charges", "method": {"name": "r²SCAN, with Bader's analysis of the density", "program": "our DFT code", "known_error": "In our tests on over 100 crystals, our DFT code's and VASP's mean charges of an element differed by 0.01 e in the median, and by about 0.3 e at most, in perchlorates, where our DFT code's match a calculation with all the electrons."}, "notes": ["Sites are numbered by element in the order of the structure's list, and are given only where an element's atoms differ by 0.05 e or more.", "A Bader charge is not an oxidation state: in a salt it's usually smaller, and in an alloy it also counts how the atoms share the space.", "Our own script averages the atoms' charges, and gives any maximum of the density on a bond between two like atoms of a non-metal or metalloid to those atoms.", "Electrons between the atoms, as in an electride, count as an atom's unless the density has a maximum there.", "The values leave out spin–orbit coupling."], "structure": {"cell": {"a": 4.208, "b": 7.075, "c": 12.505}, "sites": [["Mg", "2a", 0, 0, 0], ["Mg", "4i", 0, 0, 0.3272], ["Mg", "4j", 0.5, 0, 0.1619], ["Ti", "2d", 0.5, 0, 0.5], ["Pt", "4h", 0, 0.2333, 0.5], ["Pt", "8l", 0, 0.2586, 0.1647]], "relaxed_in": "r²SCAN", "starting_structure": "a calculated one from the Alexandria database"}, "values": {"mean_charges_e": {"Mg": 1.62, "Ti": 1.64, "Pt": -1.62}, "charges_of_unlike_sites_e": {"Pt1": -1.59, "Pt2": -1.64}, "mean_basin_volumes_Å3": {"Mg": 5.2, "Ti": 9.0, "Pt": 25.2}}, "ground_state": {"method": "r²SCAN", "program": "our DFT code", "energy_above_hull_meV_per_atom": 3, "magnetic_order": "none"}, "run_times": {"this_property": ["Our DFT code, r²SCAN single point with Bader charges (12 atoms, 480 k-points): 64 s on 4 vCPUs (AMD EPYC)."]}}